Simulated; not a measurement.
{"material": "amorphous Ti₀.₇Ga₀.₃O₁.₈₅ on 4H-SiC", "family": "amorphous insulators on GaN and silicon carbide", "design": {"channel": "4H-SiC", "host": "Ti", "guest": "Ga", "share": 0.3, "nitrogen": 0}, "what": "one cell of amorphous Ti₀.₇Ga₀.₃O₁.₈₅", "formula": "Ga12Ti28O74", "method": "Quenched from the melt with the learned potential PET-MAD, which also gave the vibrations, and relaxed with its cell in r²SCAN (our DFT code). The gap with vibrations is from one snapshot, so its difference from the gap at rest is noisy. A gap is at Γ. It passes over one filled level for every 20 anions, and up to as many empty ones that are spread over fewer than ten atoms. The number of empty levels that are passed over is 4 in r²SCAN, 2 in HSE06, and in dielectric-dependent PBE0 2 at rest and 0 in the snapshot. So those four gaps may not all end on the same level. With no empty level passed over in each, and the same filled ones, the gaps would be 3.29, 4.54, 5.17 and 5.08 eV. Our DFT code is version 0.2.0, and VASP is version 6.6.1, in our patched build r10. PET-MAD gives forces in two ways, as the gradient of its energy and by a quicker direct prediction, which needn't agree with it. This cell was quenched with the gradient, and the glasses in the method's own check against measurements with the direct forces. The optical permittivity is from r²SCAN in VASP.", "check_against_measurements": {"summary": "Barriers for holes were compared with 18 photoemission values from three groups, mostly of simple oxides on GaN. A change of insulator within one group's values was 0.63 eV off, against 1.03 eV for predicting no change, but among the metal oxides alone it was hardly better than predicting no change. Barriers for electrons failed the same check (1.6 eV off, no better than no change), and oxynitrides, the interface's own dipole and the other properties are unchecked.", "properties": {"barrier for holes": {"bar": "missed, with an error in a change of 0.63 eV, where 0.5 was allowed and predicting no change gives 1.03", "least_change_taken_as_resolved": "0.65 eV"}}, "failed": {"barrier for electrons": "an error in a change of 1.63 eV, against a bar of 0.50 and 1.60 for predicting no change"}}, "known_limit": "Against 12 measured cases on GaN and SiC, ten of this method's conduction edges were within about 0.8 eV, as often high as low. MgO's was about 3 eV too low, and that of an oxide of Al and Ti 1.5 eV too high. So a change in the barrier for electrons between insulators was no better than predicting none.", "caveats": ["By our own rule, a cell is partly crystallised if its cations' strongest Bragg peak is over half a perfect crystal's. Glassy ones have 0.15 to 0.4 of it, and some lie between.", "The hybrid's gaps of these glasses can miss those of real films by about 2 eV either way. Silica's is 9.9 eV against a measured 8.9 (Afanas'ev and Stesmans, 2000), and MgO's barriers on GaN are 2.3 eV for holes and 0.1 for electrons, against a measured 1.2 and 2.8 (Supardan and colleagues, 2019)."], "quench_ps": 14.7, "partly_crystallised": false, "density_g_cm3": 3.673, "optical_permittivity_zz": 4.243, "gap_ev": {"r2scan": 3.626, "hse06": 4.706, "dielectric_dependent_pbe0": 5.334, "dielectric_dependent_pbe0_with_vibrations": 5.083}, "cations": {"Ga": {"anions_around": 4.417, "median_bond_angstrom": 1.873}, "Ti": {"anions_around": 5.25, "median_bond_angstrom": 1.91}}, "largest_force_left_ev_angstrom": 0.46, "structure_from_learned_potential": {"lattice_angstrom": [[11.53, 0.0, 0.0], [0.0, 11.53, 0.0], [0.0, 0.0, 11.53]], "sites_fractional": [["O", 0.3398, 0.753, 0.2874], ["O", 0.6321, 0.7047, 0.3544], ["O", 0.9893, 0.0528, 0.8184], ["Ti", 0.2336, 0.4519, 0.2318], ["O", 0.8768, 0.1031, 0.5833], ["Ti", 0.6447, 0.8876, 0.7196], ["Ti", 0.9879, 0.3029, 0.8173], ["O", 0.6339, 0.3093, 0.216], ["Ti", 0.8294, 0.0997, 0.4268], ["O", 0.4444, 0.5911, 0.4836], ["O", 0.3523, 0.39, 0.6093], ["O", 0.6194, 0.9932, 0.157], ["O", 0.4169, 0.6929, 0.7512], ["O", 0.479, 0.184, 0.1024], ["O", 0.4973, 0.9425, 0.344], ["Ti", 0.7482, 0.6872, 0.2499], ["Ga", 0.7097, 0.6186, 0.7303], ["Ti", 0.488, 0.2916, 0.2474], ["O", 0.7869, 0.8173, 0.1586], ["Ti", 0.428, 0.1839, 0.949], ["O", 0.9561, 0.2783, 0.4471], ["Ga", 0.8412, 0.0734, 0.7376], ["Ga", 0.9434, 0.805, 0.1142], ["Ti", 0.529, 0.1226, 0.6948], ["O", 0.1609, 0.4473, 0.046], ["O", 0.5152, 0.3622, 0.4138], ["O", 0.0182, 0.0707, 0.4044], ["O", 0.4205, 0.7927, 0.9814], ["Ti", 0.5636, 0.6936, 0.4981], ["O", 0.2016, 0.7806, 0.0727], ["O", 0.257, 0.4571, 0.3847], ["O", 0.8811, 0.6718, 0.3224], ["Ga", 0.7241, 0.2384, 0.9361], ["O", 0.8131, 0.9086, 0.7194], ["O", 0.0721, 0.1122, 0.1403], ["O", 0.4141, 0.8103, 0.5267], ["Ti", 0.9231, 0.3888, 0.5801], ["O", 0.7263, 0.5603, 0.1486], ["Ga", 0.275, 0.2742, 0.6838], ["O", 0.0802, 0.9891, 0.6171], ["O", 0.6721, 0.0615, 0.7511], ["Ga", 0.6002, 0.9699, 0.4634], ["O", 0.4864, 0.943, 0.7256], ["O", 0.1789, 0.3507, 0.7953], ["O", 0.5759, 0.2844, 0.6509], ["Ti", 0.4311, 0.6546, 0.9089], ["Ti", 0.9473, 0.5625, 0.8531], ["Ga", 0.6432, 0.3149, 0.5047], ["Ga", 0.9163, 0.7949, 0.6884], ["O", 0.8689, 0.6458, 0.7174], ["O", 0.195, 0.1902, 0.5759], ["O", 0.8136, 0.6186, 0.9286], ["Ti", 0.0184, 0.0245, 0.2519], ["O", 0.9072, 0.3371, 0.1649], ["Ti", 0.7688, 0.0008, 0.1258], ["Ti", 0.0526, 0.1349, 0.5552], ["O", 0.0452, 0.2268, 0.9583], ["O", 0.1559, 0.9834, 0.9471], ["O", 0.2804, 0.8779, 0.8276], ["O", 0.3875, 0.1815, 0.7592], ["O", 0.9878, 0.4979, 0.469], ["O", 0.9599, 0.4194, 0.9447], ["O", 0.6264, 0.8424, 0.5667], ["O", 0.9233, 0.9482, 0.0418], ["Ti", 0.6954, 0.5338, 0.98], ["Ga", 0.7556, 0.3994, 0.1821], ["O", 0.1804, 0.6049, 0.2002], ["O", 0.0462, 0.8651, 0.2285], ["O", 0.5726, 0.2448, 0.8785], ["O", 0.3748, 0.395, 0.195], ["O", 0.1001, 0.3617, 0.2377], ["Ti", 0.0367, 0.3417, 0.072], ["O", 0.8134, 0.4333, 0.3313], ["Ga", 0.1232, 0.856, 0.5112], ["O", 0.2148, 0.8309, 0.64], ["Ti", 0.3677, 0.8287, 0.6973], ["O", 0.4446, 0.1536, 0.3096], ["O", 0.7686, 0.1154, 0.0224], ["Ti", 0.3886, 0.4484, 0.474], ["O", 0.9771, 0.7823, 0.5414], ["O", 0.092, 0.604, 0.8742], ["O", 0.7743, 0.3876, 0.5703], ["O", 0.2991, 0.5855, 0.9612], ["O", 0.5298, 0.085, 0.5477], ["Ti", 0.2735, 0.4179, 0.908], ["O", 0.1269, 0.7157, 0.3982], ["O", 0.8597, 0.06, 0.2485], ["Ti", 0.3644, 0.8678, 0.39], ["O", 0.8385, 0.2291, 0.8203], ["Ti", 0.0275, 0.058, 0.9779], ["O", 0.4004, 0.0337, 0.949], ["O", 0.7258, 0.3785, 0.0133], ["O", 0.6461, 0.7531, 0.7926], ["O", 0.5525, 0.5934, 0.9859], ["O", 0.6637, 0.4859, 0.8101], ["Ti", 0.9573, 0.386, 0.334], ["Ti", 0.1881, 0.7582, 0.2524], ["Ti", 0.4711, 0.044, 0.1978], ["Ga", 0.9844, 0.6561, 0.4397], ["O", 0.3441, 0.9615, 0.1546], ["Ga", 0.548, 0.3787, 0.7782], ["O", 0.7142, 0.1996, 0.4245], ["O", 0.2154, 0.9209, 0.3925], ["O", 0.9482, 0.4453, 0.7354], ["O", 0.6544, 0.6069, 0.5834], ["O", 0.0324, 0.8172, 0.7963], ["O", 0.995, 0.6678, 0.0659], ["Ti", 0.147, 0.6354, 0.0296], ["Ti", 0.3135, 0.9061, 0.9994], ["O", 0.7501, 0.9696, 0.4223], ["O", 0.309, 0.2817, 0.9762], ["Ti", 0.1298, 0.9271, 0.7719], ["O", 0.414, 0.4418, 0.836], ["O", 0.0031, 0.2602, 0.6623]]}, "structure_after_r2scan": {"lattice_angstrom": [[11.767, 0.255, -0.357], [0.255, 11.523, -0.124], [-0.357, -0.124, 11.224]], "sites_fractional": [["O", 0.3281, 0.7601, 0.3095], ["O", 0.647, 0.6913, 0.3382], ["O", 0.9802, 0.0543, 0.8211], ["Ti", 0.2343, 0.4527, 0.2401], ["O", 0.8747, 0.1075, 0.5845], ["Ti", 0.6468, 0.8855, 0.7153], ["Ti", 0.9582, 0.2963, 0.8314], ["O", 0.6272, 0.3485, 0.2165], ["Ti", 0.8224, 0.0799, 0.4249], ["O", 0.473, 0.5991, 0.5056], ["O", 0.3889, 0.3871, 0.6245], ["O", 0.617, 0.9903, 0.153], ["O", 0.4159, 0.7127, 0.7551], ["O", 0.4978, 0.1995, 0.0933], ["O", 0.4933, 0.9377, 0.3262], ["Ti", 0.7577, 0.6816, 0.2333], ["Ga", 0.7298, 0.6138, 0.7438], ["Ti", 0.4936, 0.2968, 0.2376], ["O", 0.7832, 0.8075, 0.1337], ["Ti", 0.4236, 0.1845, 0.9423], ["O", 0.9696, 0.2815, 0.4594], ["Ga", 0.8364, 0.0671, 0.7344], ["Ga", 0.9347, 0.7935, 0.0907], ["Ti", 0.5346, 0.1213, 0.6939], ["O", 0.1697, 0.4402, 0.0562], ["O", 0.5191, 0.3632, 0.4191], ["O", 0.0014, 0.0637, 0.4145], ["O", 0.3999, 0.7899, 0.9886], ["Ti", 0.6029, 0.6779, 0.4897], ["O", 0.1939, 0.7793, 0.0834], ["O", 0.2752, 0.4705, 0.3986], ["O", 0.8927, 0.6623, 0.3081], ["Ga", 0.704, 0.2298, 0.9271], ["O", 0.8113, 0.9042, 0.7069], ["O", 0.0667, 0.0865, 0.1557], ["O", 0.3722, 0.8868, 0.5248], ["Ti", 0.921, 0.3907, 0.5883], ["O", 0.744, 0.5537, 0.1342], ["Ga", 0.2838, 0.2768, 0.6702], ["O", 0.0907, 0.9988, 0.6212], ["O", 0.6772, 0.0599, 0.7608], ["Ga", 0.5939, 0.9597, 0.4503], ["O", 0.4982, 0.9505, 0.7335], ["O", 0.2006, 0.371, 0.7695], ["O", 0.5879, 0.2747, 0.652], ["Ti", 0.4263, 0.6495, 0.9073], ["Ti", 0.9612, 0.5705, 0.8654], ["Ga", 0.6488, 0.2987, 0.5063], ["Ga", 0.9275, 0.7978, 0.691], ["O", 0.8912, 0.6526, 0.7308], ["O", 0.1895, 0.2021, 0.5624], ["O", 0.7981, 0.5966, 0.9081], ["Ti", 0.0152, 0.0003, 0.2643], ["O", 0.9158, 0.3281, 0.1717], ["Ti", 0.7609, 0.989, 0.1156], ["Ti", 0.0493, 0.1462, 0.559], ["O", 0.0411, 0.2226, 0.9694], ["O", 0.151, 0.9774, 0.9568], ["O", 0.2905, 0.9215, 0.8226], ["O", 0.3864, 0.1725, 0.7511], ["O", 0.9869, 0.5013, 0.4841], ["O", 0.9593, 0.4243, 0.9614], ["O", 0.6061, 0.8304, 0.5564], ["O", 0.9174, 0.9404, 0.0276], ["Ti", 0.6844, 0.523, 0.9671], ["Ga", 0.7642, 0.3927, 0.1779], ["O", 0.1697, 0.6036, 0.2054], ["O", 0.0241, 0.8383, 0.2248], ["O", 0.5548, 0.2479, 0.868], ["O", 0.3715, 0.3968, 0.1973], ["O", 0.1061, 0.3676, 0.2517], ["Ti", 0.041, 0.3471, 0.0788], ["O", 0.8217, 0.4323, 0.3338], ["Ga", 0.1235, 0.8571, 0.5115], ["O", 0.2086, 0.8212, 0.6498], ["Ti", 0.3649, 0.8506, 0.6949], ["O", 0.4519, 0.1554, 0.2953], ["O", 0.7543, 0.1078, 0.0161], ["Ti", 0.4099, 0.4597, 0.4845], ["O", 0.9761, 0.7913, 0.5383], ["O", 0.1151, 0.5623, 0.8731], ["O", 0.7774, 0.3756, 0.567], ["O", 0.3005, 0.5935, 0.9797], ["O", 0.5413, 0.0805, 0.5432], ["Ti", 0.2649, 0.4346, 0.9016], ["O", 0.1288, 0.7076, 0.4116], ["O", 0.8545, 0.0349, 0.2482], ["Ti", 0.3461, 0.905, 0.368], ["O", 0.8219, 0.23, 0.8208], ["Ti", 0.0209, 0.0506, 0.9869], ["O", 0.4008, 0.0361, 0.9967], ["O", 0.7226, 0.3687, 0.0076], ["O", 0.657, 0.7545, 0.788], ["O", 0.557, 0.6115, 0.9901], ["O", 0.6382, 0.4889, 0.7951], ["Ti", 0.9644, 0.3867, 0.3425], ["Ti", 0.1775, 0.7598, 0.267], ["Ti", 0.4677, 0.0474, 0.1761], ["Ga", 0.987, 0.6566, 0.4433], ["O", 0.3302, 0.9598, 0.1781], ["Ga", 0.5196, 0.3865, 0.7577], ["O", 0.7141, 0.1919, 0.4078], ["O", 0.1764, 0.9225, 0.3676], ["O", 0.9271, 0.4415, 0.7518], ["O", 0.7083, 0.6073, 0.5795], ["O", 0.0451, 0.8183, 0.8042], ["O", 0.9924, 0.6661, 0.0157], ["Ti", 0.1583, 0.6319, 0.0351], ["Ti", 0.3036, 0.9085, 0.0165], ["O", 0.745, 0.9536, 0.4312], ["O", 0.3128, 0.2876, 0.9601], ["Ti", 0.1324, 0.9317, 0.774], ["O", 0.4104, 0.4689, 0.8486], ["O", 0.0053, 0.2593, 0.6818]]}, "run_times": ["r²SCAN and HSE06 on the channel's crystal in our DFT code (8 atoms): 8 s on 16 vCPUs (Intel Xeon).", "melt and quench of the insulator on the channel with PET-MAD, 10 runs (277 atoms): 732 to 2,500 s each on 16 vCPUs (AMD EPYC, Intel Xeon).", "r²SCAN relaxation of the stack in our DFT code, 10 runs (373 atoms): 135 to 520 s each on 16 vCPUs (AMD EPYC, Intel Xeon).", "melt, quench and vibrations of the glass with PET-MAD, on its energy's gradient, 6 runs (114 atoms): 4,845 to 5,196 s each on 4 vCPUs (AMD EPYC).", "r²SCAN relaxation of the glass in our DFT code, 6 runs (114 atoms): 196 to 610 s each on 16 vCPUs (AMD EPYC).", "levels of the glass in our DFT code, once with HSE06 and twice with dielectric-dependent PBE0, 6 runs (114 atoms): 370 to 831 s each on 16 vCPUs (AMD EPYC, Intel Xeon)."]}